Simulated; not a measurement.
{"formula": "K2YbCuCl6", "space_group": "Fm-3m", "property": "orbital make-up of the electronic states", "method": {"name": "r²SCAN+rVV10, with Löwdin's projections of the states", "program": "our DFT code", "known_error": "In our tests on 61 crystals, our DFT code and VASP agreed within 0.05 eV on a centre and 1 point on a share nine times in ten, but another choice of orbitals often changes a share by 10 to 60% of itself, and typically moves a centre by 0.1 eV, or by 0.3 for an early metal's d and 0.7 for a metal's p."}, "notes": ["Our DFT code projects the states on free atoms' orbitals, made orthogonal by Löwdin's method, and our own script averages over energy, so counts and shares are approximate.", "A shell's centre is the mean energy of the middle 80% of its filled states, over all its element's atoms, and its marks are the means around their 10% and 90% points. Its count includes its share of the bonds, so a formally empty shell has one too.", "Energies are from the Fermi level, and states are counted down to −12 eV, or −17 for K 3p, Yb 5d and Cl 3p. A shell may have gaps between its marks, so its centre is a mean and needn't be a level. Weight in a distant band can pull a mark far out, and the centre too.", "Densities of states are of both spins, and are converged to about 5%, except beside narrow peaks and in dips. Those at the Fermi level are averaged over about 0.1 eV, so beside a steep edge they take in its tail.", "The empty d shell of K isn't projected on, though those of Ca, Sr and Ba are. So the other atoms' figures take in part of that weight, and can read up to about a fifth higher than they would beside one of those three.", "The rest of the states lies in shells that aren't named, such as most elements' outer s, or in no orbital, as between the atoms. Most metals' empty p shells aren't projected on, so their neighbours' counts and shares take in part of that weight.", "The d shell of Yb is wide enough to take in part of the neighbours' states, so its weight in the filled states and at the Fermi level can be too high.", "These states are calculated without spin–orbit coupling, which would split Yb 4f.", "The remaining notes are on the crystal's structure and ground state.", "r²SCAN+rVV10 can give a metal moments that are too large, or that the real one lacks, and can choose the wrong order."], "caution": "The crystal's structure or ground state is in some doubt; see the notes after the results.", "values": {"filled_shells": {"K 3p": {"electrons_per_atom": 6.0, "centre_eV": -13.75, "lower_mark_eV": -13.8, "upper_mark_eV": -13.7}, "Yb 5d": {"electrons_per_atom": 1.9, "centre_eV": null, "lower_mark_eV": null, "upper_mark_eV": -2.7}, "Yb 4f": {"electrons_per_atom": 13.4, "centre_eV": -1.31, "lower_mark_eV": -2.0, "upper_mark_eV": -0.7}, "Cu 3d": {"electrons_per_atom": 9.7, "centre_eV": -1.34, "lower_mark_eV": -3.8, "upper_mark_eV": -0.4}, "Cl 3p": {"electrons_per_atom": 5.6, "centre_eV": -3.46, "lower_mark_eV": -4.8, "upper_mark_eV": -2.1}}, "states_at_the_fermi_level_per_eV_per_atom": 0.51, "mean_states_per_eV_per_atom_in_ranges_from_the_fermi_level": {"−1.5 to 0 eV": 1.32, "−0.3 to 0 eV": 0.58, "0 to 0.3 eV": 0.32, "0 to 1.5 eV": 0.064}, "shares_at_the_fermi_level_percent": {"Yb 4f": 50, "Cu 3d": 34, "Cl 3p": 14, "the rest": 2}, "states_at_the_fermi_level_per_eV_per_atom_of_its_element": {"Yb 5d": 0.022, "Yb 4f": 2.55, "Cu 3d": 1.71, "Cl 3p": 0.12}}, "structure": {"cell": {"a": 10.095}, "sites": [["K", "8c", 0.25, 0.25, 0.25], ["Yb", "4a", 0, 0, 0], ["Cu", "4b", 0.5, 0.5, 0.5], ["Cl", "24e", 0.2571, 0, 0]], "relaxed_in": "r²SCAN+rVV10", "starting_structure": "a guess, made by putting other elements into another crystal's structure, and relaxing or resizing it with learned potentials"}, "ground_state": {"method": "r²SCAN+rVV10", "program": "our DFT code", "energy_above_hull_meV_per_atom": 31, "magnetic_order": "ferromagnetic", "kind_of_order_is_decided_in_this_method": false}, "notes_on_the_results": {"notes": ["Part of Yb 5d lies far down, among the s bands, which pull its lower mark down to −15.7 eV, and can pull its centre too, which comes out at −6.90 eV, so neither is given as a value.", "Within 1.5 eV of the Fermi level the density of states, per eV and atom and averaged over about 0.1 eV, is highest (3.74) at −1.45 eV. It stays above half of that from −1.58 to −1.18 eV, which reaches beyond those 1.5 eV. Within 1.5 eV of the Fermi level it is lowest (0.000) at the upper end of that range.", "The remaining notes are on the crystal's structure and ground state.", "r²SCAN binds trivalent Yb too weakly, by about 0.6 eV for each Yb atom beyond its usual error, and divalent YbCl₂ by 0.4, in our tests against measurement. It also puts Yb's filled 4f levels too high, which narrows the gap of a compound of divalent Yb or closes it. r²SCAN binds monovalent Cu in halides too weakly against divalent Cu and the metal, by 0.3 to 0.5 eV for each Cu atom in our tests against measurement. So it makes the real CuCl, CuBr and CuI unstable, and halides with less Cu too stable.", "The magnetic order is undecided, since the lowest states are too close to rank with confidence.", "A distortion to a lower symmetry strains the crystal by up to 0.5% and shifts atoms by up to 0.03 Å, which is averaged out in the structure that is given.", "With an open 4f shell on Yb, the crystal may really have a gap: in our tests r²SCAN left none in NaYbS₂, to which HSE06 gave 2.2 eV."]}, "run_times": {"this_property": ["Our DFT code, r²SCAN+rVV10 single point with density of states (10 atoms, 6×6×6 k-mesh, 11×11×11 k-mesh for the density of states, spin-polarised): 83 s on 16 vCPUs (Intel Xeon)."]}}